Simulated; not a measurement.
{"step": "MoOCl4* → MoCl4* + O*", "covered_by": "NH*, 12 in the cell, or 10.8 a nm²", "face": "Mo(321)", "about": "Part of a network of reactions for the thermal atomic layer deposition of Mo on itself. The slab was cut from the crystal at rev-vdW-DF2's lattice (a = 3.149 Å), and is 8.2 Å thick, with its lowest 45% of atoms held. It has narrow (110) terraces, between close-packed steps. In rev-vdW-DF2's tests of this slab with Cl, CO and an adatom, a finer k-mesh than the energies' moved an energy of adsorption by up to 0.02 eV (0.9%), a wider cell (where the site was the same) by 0.010 eV (0.5%), and more held layers by 0.007 eV (0.4%), where the percentages are of those energies' mean size.", "method": "Plane-wave PAW DFT in our DFT code. rev-vdW-DF2 made the structures and vibrations, from starts that learned potentials proposed, and r²SCAN+rVV10, optB88-vdW and RPBE are single points on those structures. optB88-vdW is close kin to rev-vdW-DF2, so their agreement shows little. RPBE has no dispersion, so it binds large fragments too weakly, to the slab and to each other. A star marks what is adsorbed. Energies are electronic, with no zero-point energy unless they say so. PET-MAD ran with D3 dispersion. The slab is Mo66, with its lowest 30 atoms held, in a cell of 1.11 nm² by 25 Å, with a dipole correction. Its k-mesh is 2×2 shifted for structures and 3×3 for energies, which are extrapolated from a Gaussian smearing of 0.2 eV. Each energy had a search for lower electronic states. rev-vdW-DF2's also tested for a magnet, and the other methods have spin only where it found one. In a bond or a structure the slab's atoms are marked (s) and the layer's (l), and z is from the slab's highest atom under the layer alone. Atoms count as bonded within 1.22 times the sum of their covalent radii plus 0.1 Å, and hollows of different stacking aren't told apart. Wavenumbers are with the slab held still, so by the reduced mass the stretch of a bond to one of its atoms is too low, by up to about half where that atom is much the lighter. The layer is held still too, so the stretch of a heavy atom's bond to one of its light atoms can be several times too low. The layer's copies are spectators, and whatever the equation names is added to them. Every structure has that same count, which stay whole on the slab but are arranged anew, and its energy is taken against the layer alone, as its own search arranged it, which needn't be the lowest way. What is added can squeeze the spectators into the rest of a small cell, which can cost more than on a wide face at this coverage. Only a metal atom that is added, bare or in a complex, may bond to spectators, and not if one of its ligands is their like. Any other bond to one counts as another species, and so as another step. Whether such a layer would form, or last at a process's temperature, isn't tested here. Each reactant and product is at its lowest found, in a cell of its own with the whole layer. But MoOCl4* was sought by landing the free molecule, so a lower form may lie behind a barrier. A path may pass through such a form, and the values still count from the given one.", "the_layer_alone_in_rev-vdW-DF2": {"copies_by_their_bonds": {"N to 3 Mo": 12}}, "search": "The learned potential PET-MAD began 18 scans and 40 guesses with the bonds half made, tried tops in 32 further arrangements of the spectators, and refined the lowest. DFT tried 1 of its lowest paths, and a lower one may exist. Moves between sites, of the spectators too, are taken to be faster than the step.", "known_errors": ["Against 15 barriers of small molecules on Ru, Rh, Ir and NiAl, derived from measurements (three are those of functionals that match molecular beams, one of them RPBE), the mean absolute error was 0.41 eV (46% of the mean size) in rev-vdW-DF2, 0.50 (55%) in r²SCAN+rVV10, 0.35 (39%) in optB88-vdW and 0.16 (18%) in RPBE. On average rev-vdW-DF2 put the 7 from the gas 0.56 eV (77%) too low, the 5 splittings on the surface 0.29 eV (31%) too low and the 3 recombinations 0.28 eV (22%) too high. In rev-vdW-DF2, 29 differences between them of over 0.2 eV (0.87 on average) were 58% off, and 86% had the right sign. So rev-vdW-DF2 missed our pass mark (0.2 eV and 25%, with differences under 50% off and 85% right in sign). RPBE met it. Trends between faces are barely tested. No measured case had a halogen, a precursor or a large ligand, or was on Mo or a silicide.", "In all 26 whole reactions that were checked against tabulated enthalpies (of metal halides, carbonyls and RuO₄), all four methods put the way from the gaseous precursor to the film too far uphill, by a mean 1.6 to 1.9 eV a molecule (47% to 57% of the mean size). Their spread doesn't show this error, and how it's shared among the steps is unknown.", "That check is of clean faces. Among spectators only two values were checked, water's binding among O on Ru and CO's barrier to burning among O on Rh (with 0.44 of a layer, against the measured 0.5), and the mean absolute error was 0.18 eV (20% of the mean size) in rev-vdW-DF2, 0.33 (37%) in r²SCAN+rVV10, 0.18 (21%) in optB88-vdW and 0.27 (30%) in RPBE. These are too few for a pass.", "A lower arrangement may exist. A fragment that is no step's reactant has seldom had such a start.", "Of 161 random states and tops on covered faces, a search twice as long from another seed found one lower by over 0.1 eV for 29 (18%), by 1.12 eV at most, and only a higher one for 25. It found one for 1 of the 2 that had none.", "In 14 random cases with no spin in the narrower cells, VASP's r²SCAN+rVV10 gave the saddles' heights over their two ends within 0.008 eV of this program's on average (1.0% of their mean size), and 0.04 eV at worst."], "outcome": "On the lowest proposed path DFT couldn't converge this step's saddle, so the barrier is only an estimate, which may be too high or too low. The top is no stationary point: DFT relaxed it with its reacting coordinates held where PET-MAD's path was highest, and with springs on any other bond within the adsorbate that was about to part. ", "entrance": "PET-MAD pressed the molecule through the layer onto the slab and lifted it off in several ways, and DFT relaxed only the highest point of the lowest one or two, with the height of its centre held and springs that keep its bonds from stretching far, which can raise it. A point whose layer then moved by over 0.8 Å is passed over, so the easiest way in may be lower. It lay 2.9 Å from the slab, and at -2.27 eV against the free molecule in rev-vdW-DF2. So no clear barrier over the gas was seen, but the potential may hide one further in. In rev-vdW-DF2 it takes 0.7 eV/Å to hold it there, so it's on a steep slope, and the top lies elsewhere.", "in_rev-vdW-DF2": {"apart": {"MoOCl4*": "Mo to 3 Mo; Cl to 2 Mo; Cl to 1 Mo; O to 3 Mo"}, "at_the_top": {"bonds_to_the_slab_Å": {"Mo1–Mo(s)": [2.51, 2.69], "Cl2–Mo(s)": [2.49, 2.56], "Cl4–Mo(s)": [2.53], "O6–Mo(s)": [2.02, 2.05, 2.1]}, "own_bonds_Å": {"Mo1–Cl2": 2.85, "Mo1–Cl3": 2.36, "Mo1–Cl4": 2.42, "Mo1–Cl5": 2.37}, "bader_charge_e": -2.09, "bader_charges_e": {"Mo1": 1.19, "Cl2": -0.56, "Cl3": -0.56, "Cl4": -0.54, "Cl5": -0.54, "O6": -1.08}, "work_function_eV": {"the_layer_alone": 2.74, "with_it": 4.9}, "moment_of_the_cell_μB": 0.34, "wavenumbers_cm-1": "37i 54 70 86 98 105 121 130 150 181 202 247 275 307 318 378 445 527", "to_the_nearest_spectators_Å": ["Cl4–H(l) 2.48", "Cl3–H(l) 2.53", "Cl3–H(l) 2.65"], "structure_Å": "Mo1 0.00 0.00 2.12; Cl2 -1.16 2.60 2.04; Cl3 -0.81 -2.17 2.57; Cl4 2.38 -0.05 2.55; Cl5 -0.14 0.62 4.41; O6 -2.09 0.13 0.52; Mo(s) 1.54 -0.43 0.19; Mo(s) -0.56 1.44 -0.08; Mo(s) -2.59 3.43 0.08; Mo(s) -1.30 -0.98 -0.96; Mo(s) -3.37 0.86 -0.90; H(l) 3.06 1.57 0.81; H(l) -0.97 -3.99 0.81; H(l) -2.73 -2.07 0.73"}}, "notes": ["The clean face's top is no saddle."], "doubts": ["Some of these results are doubtful; see the notes after them."], "notes_on_the_results": {"doubts": ["MoOCl4* has a pose 0.86 eV lower in rev-vdW-DF2 that counts as broken, though its Mo–Cl distance is only 3.21 Å, so its energy depends on where a bond is taken to end.", "In rev-vdW-DF2 1 of 7 starts of MoOCl4* didn't stay as they were. The lowest of those became MoOCl3* + Cl*, 0.86 eV below the given state, which may be short-lived.", "On PET-MAD 50 of 64 starts of MoOCl4* on the clean face broke up, so it may split as it lands. Its state is only the lowest that stayed whole."]}, "run_times": ["a search for a fragment's layers with the learned potential PET-MAD (114 atoms): 2,376 s on 16 vCPUs (AMD EPYC).", "anneals by molecular dynamics, and relaxations with a learned potential, and not DFT (90 atoms): 129 s on one shared H100.", "relaxations with a learned potential, and not DFT (90 atoms): 1 s on one shared H100.", "rev-vdW-DF2 relaxation of a slab in our DFT code, 3 runs (90 atoms): 110 to 227 s each on 16 vCPUs (AMD EPYC, Intel Xeon).", "rev-vdW-DF2 single point on a slab in our DFT code, with a search for lower electronic states, 3 runs (90 to 96 atoms): 76 to 688 s each on 16 vCPUs (AMD EPYC, Intel Xeon).", "a search for a fragment's poses with the learned potential PET-MAD (72 atoms): 441 s on 16 vCPUs (AMD EPYC).", "a search for a step's saddles with the learned potential PET-MAD, 2 runs (72 to 96 atoms): 2,501 to 4,104 s each on 16 vCPUs (AMD EPYC, Intel Xeon).", "a search for a fragment's poses among spectators with the learned potential PET-MAD (96 atoms): 1,340 s on 16 vCPUs (Intel Xeon).", "rev-vdW-DF2 search for a saddle and its ends in our DFT code, with the learned potential PET-MAD choosing the steps (96 atoms): 13,048 s on 16 vCPUs (Intel Xeon).", "r²SCAN+rVV10 single point on a slab in our DFT code, with a search for lower electronic states, 2 runs (90 to 96 atoms): 197 to 2,505 s each on 16 vCPUs (AMD EPYC).", "optB88-vdW single point on a slab in our DFT code, with a search for lower electronic states, 2 runs (90 to 96 atoms): 70 to 608 s each on 16 vCPUs (AMD EPYC, Intel Xeon).", "RPBE single point on a slab in our DFT code, with a search for lower electronic states, 2 runs (90 to 96 atoms): 50 to 403 s each on 16 vCPUs (AMD EPYC).", "rev-vdW-DF2 force constants of an adsorbate by finite differences in our DFT code (96 atoms): 1,247 s on 16 vCPUs (AMD EPYC)."]}